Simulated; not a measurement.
{"formula": "PdCu5Au6", "space_group": "Cmmm", "property": "Mössbauer parameters", "of": {"nucleus": "197Au"}, "method": {"name": "r²SCAN", "program": "dft", "known_error": "Those of linear gold(I) were 11 to 38% too small, and those of square-planar gold(III) up to 1.9 mm/s off, most of all where the measured one is near zero."}, "notes": ["Spin–orbit coupling is left out, which can move the gradients at and beside Au. In our tests it moved some heavy elements' by next to nothing, and Bi's in Bi₂Se₃ by over half."], "caution": "Some of these results are doubtful; see the notes after them.", "values": {"sites": {"Au1": {"isomer_shift_mm_per_s": null, "quadrupole_splitting_mm_per_s": -0.59, "Vzz_1e21_V_per_m2": -5.52, "asymmetry": 0.2, "Vzz_axis": "along a"}, "Au2": {"isomer_shift_mm_per_s": null, "quadrupole_splitting_mm_per_s": 0.82, "Vzz_1e21_V_per_m2": 7.25, "asymmetry": 0.62, "Vzz_axis": "at 63° to its shortest bond (to Cu)"}}}, "structure": {"cell": {"a": 4.023, "b": 12.057, "c": 7.341}, "sites": [["Pd", "2a", 0, 0, 0], ["Cu", "2d", 0, 0, 0.5], ["Cu", "4i", 0, 0.3353, 0], ["Cu", "4j", 0, 0.3321, 0.5], ["Au", "4l", 0, 0.5, 0.2633], ["Au", "8n", 0, 0.1689, 0.2534]], "relaxed_in": "r²SCAN", "starting_structure": "a calculated one from the Alexandria database"}, "ground_state": {"method": "r²SCAN", "program": "dft", "energy_above_hull_meV_per_atom": 8, "magnetic_order": "none"}, "notes_on_the_results": {"notes": ["The parameters are for atoms at rest. Velocities are for the γ ray of 77.3 keV. The splitting has the sign of eQVzz, for the ground level's tabulated quadrupole moment Q of +547 mb (Stone, IAEA, INDC(NDS)-0833, 2021). A site's number counts its element's sites in the structure's order.", "At Au1 the isomer shift comes out as +1.18 mm/s.", "At Au1, a coarser mesh of k-points changes the quadrupole splitting by 0.04 mm/s.", "At Au2 the isomer shift comes out as +1.33 mm/s.", "At Au2, a coarser mesh of k-points changes the quadrupole splitting by 0.05 mm/s.", "By Löwdin's projections in the DFT code, Au1's d orbitals hold 9.75 electrons, and dxy + dx²−y² − (dxz + dyz)/2 − dz² is +0.01, with z along the axis of Vzz; Au2's d orbitals hold 9.76 electrons, and dxy + dx²−y² − (dxz + dyz)/2 − dz² is −0.02, with z along the axis of Vzz. These counts move charge from anions to cations, so they compare only between sites with like neighbours, and to about 0.03 electron. A positive imbalance makes Vzz more positive, but uneven p orbitals, which aren't counted, often outweigh it.", "The isomer shift is against a source in Pt, from the density at the nucleus by a straight line that is fitted to the measured shifts of 12 sites. It misses those by nearly a fifth of their range, so the shift isn't given as a value."]}, "run_times": {"this_property": ["r²SCAN single point with electric field gradients (12 atoms, 1,120 k-points): 74 s on 4 vCPUs (Intel Xeon).", "r²SCAN single point with electric field gradients on a coarser k-mesh as a check (12 atoms, 480 k-points): 30 s on 4 vCPUs (Intel Xeon).", "r²SCAN single point (12 atoms, 480 k-points): 2.2 min on 4 vCPUs (Intel Xeon).", "Together these used 16 vCPU-minutes."]}}